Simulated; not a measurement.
{"formula": "Ni3(BO3)2", "space_group": "Pnnm", "property": "surface energy and band edges", "of": {"face": "(0 1 1)", "termination": "O, with NiO at 0.10 Å beneath it as cut"}, "method": {"name": "r²SCAN+U (U = 2.4 eV on Ni) on a slab, with HSE06 for the band edges that are marked so", "program": "dft", "known_error": "Magnets with a gap are untested, and on ten faces of other crystals ionisation energies were on average 0.8 eV too low in r²SCAN and 0.4 eV off in HSE06, and up to 1.7 and 1.1 too low. No slab in those tests had a U."}, "notes": ["The slab was started in the crystal's magnetic order, and no other was tried at the face.", "The band edges are the crystal's own, and leave out the face's states in the gap.", "The moments are sizes, for each element's outermost atoms, however deep those lie. Each is within a sphere whose radius is about 0.4 of its atom's shortest bond, so a change in that bond at the face changes the value by that alone.", "The cut breaks 18.1 Ni–O (2.11 to 2.13 Å) bonds per nm², for the two new faces together.", "With a U, the d or f electrons at a face may have several states, and no other was sought.", "The slab is bare and stoichiometric. A learned potential (PET-OMat) chose its cut and starting positions, from which r²SCAN+U relaxed it, with its middle held. A reconstruction may have been missed.", "The remaining notes are on the crystal's structure and ground state.", "In our tests on oxides of divalent Mn or Ni, the gap in r²SCAN with a U was mostly too narrow, by up to 1.8 eV.", "r²SCAN+U can choose the wrong magnetic order, or give one to a crystal that really has none."], "structure": {"cell": {"a": 4.467, "b": 5.408, "c": 8.311}, "sites": [["Ni", "2a", 0, 0, 0], ["Ni", "4f", 0, 0.5, 0.1837], ["B", "4g", 0.4577, 0.254, 0], ["O", "4g", 0.2469, 0.6762, 0], ["O", "8h", 0.2007, 0.7019, 0.3598]], "relaxed_in": "r²SCAN+U (U = 2.4 eV on Ni)", "starting_structure": "a measured one from the Crystallography Open Database", "slab": {"atoms": 220, "thickness_A": 22.7, "surface_cell": {"a": 8.93, "b": 10.88, "gamma": 65.8}}}, "values": {"surface_energy_J_per_m2": 0.88, "ionisation_energy_eV": 6.26, "electron_affinity_eV": 2.58, "ionisation_energy_hse06_eV": 6.94, "electron_affinity_hse06_eV": 2.04, "gap_at_face_eV": 3.11, "empty_surface_states_below_conduction_bottom_eV": 0.57, "tensile_surface_stress_averaged_over_directions_N_per_m": 0.4, "outer_atoms_move_out_from_slab_middle_A": {"O": -0.12}, "moment_within_spheres_of_topmost_atoms_μB": {"Ni": 1.63}, "their_moment_within_spheres_in_the_crystal_μB": {"Ni": 1.71}}, "ground_state": {"method": "r²SCAN+U", "program": "dft", "energy_above_hull_meV_per_atom": 0, "magnetic_order": "antiferromagnetic"}, "run_times": {"this_property": ["The learned potential PET-OMat, first guess at the structure, which DFT may not use (44 atoms): 10 s on 4 vCPUs (AMD EPYC).", "The learned potential PET-OMat, screening and relaxations of candidate slabs, 4 runs: from 2.8 min (at most 96 atoms, 1 face) to 15 min (at most 200 atoms, 9 faces) on 16 vCPUs, summing to 25 min.", "r²SCAN+U relaxation in a fixed cell, 6 runs (spin-polarised, cell with vacuum): from 56 s (88 atoms, 4 k-points, 7 steps) to 8.0 min (220 atoms, 4 k-points, 4 steps) on 16 vCPUs (Intel Xeon), summing to 18 min.", "r²SCAN+U single point, 12 runs (spin-polarised): from 17 s (44 atoms, 36 k-points) to 6.5 min (220 atoms, 6 k-points, cell with vacuum) on 16 vCPUs, summing to 21 min.", "r²SCAN+U single point with band energies, 5 runs (spin-polarised): from 11 s (44 atoms, 24 k-points, bands at 1 k-point) to 13 min (220 atoms, 6 k-points, bands at 17 k-points, cell with vacuum) on 16 vCPUs (Intel Xeon), summing to 27 min.", "HSE06 single point with band energies (44 atoms, 24 k-points, bands at 2 k-points, spin-polarised): 97 s on 32 vCPUs (Intel Xeon).", "HSE06 single point, 3 runs (spin-polarised, cell with vacuum): from 9.8 min (88 atoms, 4 k-points) to 19 min (132 atoms, 4 k-points) on 16 vCPUs (Intel Xeon), summing to 39 min.", "Together these used 36 vCPU-hours.", "These runs were for 3 cuts of its faces together."]}}